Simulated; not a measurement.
{"material": "amorphous SiO₂/largely crystalline HfO₂ with an oxide layer of 75% Cs and 25% Pb", "family": "dipole layers between amorphous silica and largely crystalline hafnia", "design": {"dopant": "Cs", "codopant": "Pb", "share": 25}, "added_cations_1e14_per_cm2": {"Cs": 5.44, "Pb": 1.81}, "method": "Learned potentials made this structure. NEP89 quenched the two films, and PET-MAD relaxed them, and then, with every mass set to 25 u, melted the middle of the stack at 5000 K, held it at 3200 K for 4.5 ps, cooled it to 1400 K in 9 ps and then to 100 K, and relaxed it. r²SCAN at 500 eV (PAW, Γ point, dipole correction) then relaxed it for up to 12 steps, towards 0.12 eV/Å. Atoms tagged 0 stayed where the potentials put them, and those tagged 2 moved as one body. The undoped stacks' and crystalline oxides' values were calculated beforehand in the DFT code, with the same PAW files. A threshold shift is the vacuum step of a blank, which is the same stack with a layer of HfO₂, less this stack's.", "check_against_measurements": "This method missed its check: for six elements, differences between mean shifts were 0.32 V off, where 0.25 was allowed and predicting no change gives 0.44. That supports a large change's direction, and not its size. The other quantities are unchecked. No measured shift was compared for Cs. No measured shift was compared for Pb.", "limits": "There is no silicon channel, gate metal or fixed charge, and the layer was put at the interface by hand. The potentials have no explicit long-range electrostatics. PET-MAD's energies favour large dipoles more than r²SCAN's do, so it probably exaggerates differences between layers. The slab's free faces can set its gap. The melt's height is fixed by an assumed volume for each oxide, which the added thickness mostly repeats.", "note": "This is one small glass. Its step scatters from glass to glass by 0.6 to 1.2 V, depending on the layer, so only the mean of many is a prediction. A state's shares are as the DFT code divides it among the atoms, and another division would give other shares.", "zero_of_the_shifts": "The blank only adds HfO₂ to HfO₂, which should shift nothing, yet its vacuum step lies 0.26 ± 0.05 V from that of the stack with no layer, for an unknown cause. So the zero of these shifts is unsure by about that much, and those from the blank were mostly more negative than the measured ones.", "threshold_shift_of_all_cells_V": {"mean": -2.036, "standard_error": 0.105, "cells": 127, "mean_from_the_stack_with_no_layer": -1.767}, "r2SCAN": {"vacuum_step_hafnia_less_silica_eV": 1.859, "slab_gap_eV": 1.598, "highest_filled_state_shares": {"Si": 0.0, "O": 0.72, "Hf": 0.05, "Cs": 0.0, "Pb": 0.22}, "lowest_empty_state_shares": {"Si": 0.42, "O": 0.55, "Hf": 0.0, "Cs": 0.02, "Pb": 0.0}, "threshold_shift_V": -3.776, "largest_force_left_eV_per_angstrom": 0.601, "dopants": {"Cs": {"effective_coordination_number": 5.91, "oxygen_bond_angstrom": 3.112, "share_of_its_oxygens_on_Si": 0.66, "share_of_its_oxygens_on_Hf": 0.34}, "Pb": {"effective_coordination_number": 3.8, "oxygen_bond_angstrom": 2.336, "share_of_its_oxygens_on_Si": 0.0, "share_of_its_oxygens_on_Hf": 1.0}}, "Si_O_Si_bridges": 45, "oxygens_on_one_Si": 5, "O_O_bonds": 0}, "structure_from_the_learned_potentials": {"cell_angstrom": [10.5, 10.5, 30.0], "elements": "Si Si O O Si O Si O O O O O Si O O O Si O O O O Si O O Si O O O O O Si O O O O O O Si O O Si O O O Si O O O O O O Si O Si O O O Si O Si Si O Si Si Si Si Si O Si O Si O O O O Hf O Hf O O Hf O O Hf Hf Hf O Hf Hf O Hf O O O O O O O O Hf Hf O O O Hf Hf O Hf O O O O O Hf O O Hf Hf O O O Hf O O O O O Hf O O O Hf Hf O O O O Hf Hf Hf O O O O O Cs O Cs Cs O O Pb Cs Pb Cs O Cs", "tags": "1110110010101001010011110011100110001110111001110010000001111010000001102221222211111211211112222121222122122211211222111121112111222122112121211111111111111", "positions_angstrom": [[10.295, 7.546, 11.449], [8.255, 5.758, 12.928], [9.559, 7.541, 9.96], [8.092, 8.083, 7.682], [0.234, 2.935, 8.969], [5.962, 8.577, 15.003], [3.524, 4.917, 7.707], [3.116, 3.634, 6.763], [3.006, 8.563, 10.45], [4.098, 6.416, 5.216], [4.242, 3.239, 11.321], [0.769, 2.7, 5.786], [2.791, 7.328, 11.614], [2.774, 8.664, 6.186], [2.64, 6.227, 7.348], [7.784, 1.597, 9.56], [5.498, 5.743, 5.848], [0.036, 3.088, 10.462], [1.29, 6.825, 5.26], [4.812, 10.078, 5.78], [5.396, 9.22, 9.691], [4.29, 4.691, 10.512], [9.574, 6.654, 12.563], [3.736, 0.603, 10.669], [6.309, 0.128, 5.974], [5.06, 5.32, 7.354], [10.278, 9.112, 11.914], [3.771, 5.989, 11.307], [3.308, 4.506, 9.231], [6.863, 2.955, 7.417], [2.055, 2.389, 6.743], [5.2, 2.054, 9.178], [2.964, 7.753, 13.097], [10.346, 6.828, 7.601], [1.585, 2.335, 8.301], [8.13, 5.674, 8.695], [10.293, 0.172, 14.131], [7.621, 0.796, 10.991], [6.152, 1.314, 11.538], [6.619, 6.899, 5.792], [9.414, 10.092, 12.985], [8.816, 0.887, 12.054], [6.864, 7.202, 10.343], [3.594, 10.123, 8.215], [2.75, 7.057, 5.955], [7.898, 5.069, 11.455], [5.81, 4.838, 9.965], [7.677, 9.718, 10.578], [6.418, 1.572, 5.214], [9.166, 7.465, 5.36], [8.126, 9.232, 13.513], [3.431, 10.082, 6.608], [10.021, 4.987, 5.849], [7.791, 7.989, 6.074], [2.642, 0.963, 6.244], [6.151, 4.342, 5.24], [6.517, 0.387, 7.559], [6.451, 8.678, 10.773], [1.257, 6.936, 11.173], [3.89, 9.719, 9.768], [4.823, 1.827, 10.738], [9.66, 3.036, 7.77], [7.202, 5.644, 10.112], [9.029, 7.041, 8.521], [10.364, 6.546, 5.99], [6.956, 3.012, 5.784], [6.589, 1.735, 8.444], [8.534, 3.008, 5.387], [9.867, 3.431, 6.195], [8.496, 4.748, 14.133], [6.72, 8.377, 13.655], [7.341, 9.453, 5.521], [5.961, 7.422, 24.779], [8.354, 9.171, 22.772], [3.154, 0.421, 24.727], [3.193, 2.484, 17.293], [5.632, 2.172, 22.968], [9.77, 0.418, 23.257], [5.961, 0.422, 24.78], [3.104, 9.172, 22.77], [0.448, 0.36, 19.481], [6.989, 9.677, 18.944], [1.764, 7.42, 20.974], [2.853, 2.16, 20.634], [8.319, 5.782, 20.59], [7.105, 9.171, 24.357], [9.803, 2.099, 19.154], [8.408, 2.098, 20.62], [4.519, 7.422, 23.253], [4.928, 3.613, 17.218], [3.028, 9.133, 20.638], [1.76, 0.417, 20.977], [7.13, 7.481, 20.593], [5.632, 5.671, 22.967], [3.103, 2.173, 22.77], [0.712, 0.418, 24.783], [3.103, 5.675, 22.77], [9.593, 5.879, 19.039], [8.402, 3.922, 24.731], [5.37, 3.892, 19.138], [1.857, 5.669, 24.358], [5.961, 3.923, 24.781], [0.382, 9.17, 22.97], [1.803, 3.873, 17.095], [7.106, 5.671, 24.358], [1.857, 2.169, 24.358], [4.29, 3.832, 21.063], [7.106, 2.17, 24.358], [0.711, 3.92, 24.786], [3.152, 3.921, 24.726], [6.966, 5.036, 19.361], [4.25, 7.436, 21.048], [8.353, 2.172, 22.773], [0.462, 4.105, 18.524], [1.544, 5.933, 18.908], [3.153, 7.422, 24.729], [9.769, 7.419, 23.258], [4.52, 3.922, 23.253], [7.082, 0.414, 21.138], [9.159, 3.935, 21.116], [4.35, 9.477, 19.145], [2.885, 5.663, 20.548], [0.381, 5.669, 22.971], [6.799, 2.296, 19.423], [1.733, 3.844, 20.378], [9.586, 7.478, 21.129], [0.381, 2.17, 22.973], [5.681, 0.498, 19.704], [4.258, 2.012, 19.122], [9.597, 0.398, 21.097], [0.713, 7.419, 24.782], [1.858, 9.168, 24.357], [9.769, 3.919, 23.258], [4.183, 5.533, 19.08], [8.402, 7.422, 24.732], [8.402, 0.42, 24.73], [4.281, 0.446, 21.198], [8.173, 9.223, 20.572], [4.521, 0.423, 23.255], [0.399, 7.496, 19.533], [5.632, 9.172, 22.967], [9.645, 9.209, 19.096], [8.353, 5.673, 22.773], [3.148, 1.293, 15.866], [1.823, 1.696, 18.726], [4.439, 5.719, 14.75], [7.065, 6.782, 13.361], [2.631, 0.081, 13.374], [0.207, 10.096, 9.085], [1.638, 9.129, 19.043], [9.624, 3.968, 17.018], [8.018, 5.108, 16.411], [8.12, 0.05, 16.398], [5.634, 7.481, 18.93], [3.277, 8.972, 16.475], [5.874, 8.78, 12.267], [0.373, 3.04, 14.404]]}, "structure_after_r2SCAN": {"cell_angstrom": [10.5, 10.5, 30.0], "elements": "Si Si O O Si O Si O O O O O Si O O O Si O O O O Si O O Si O O O O O Si O O O O O O Si O O Si O O O Si O O O O O O Si O Si O O O Si O Si Si O Si Si Si Si Si O Si O Si O O O O Hf O Hf O O Hf O O Hf Hf Hf O Hf Hf O Hf O O O O O O O O Hf Hf O O O Hf Hf O Hf O O O O O Hf O O Hf Hf O O O Hf O O O O O Hf O O O Hf Hf O O O O Hf Hf Hf O O O O O Cs O Cs Cs O O Pb Cs Pb Cs O Cs", "tags": "1110110010101001010011110011100110001110111001110010000001111010000001102221222211111211211112222121222122122211211222111121112111222122112121211111111111111", "positions_angstrom": [[10.281, 7.504, 11.456], [8.256, 5.666, 12.877], [9.549, 7.558, 9.949], [8.092, 8.083, 7.682], [0.227, 2.911, 8.979], [5.952, 8.412, 14.94], [3.524, 4.917, 7.707], [3.116, 3.634, 6.763], [2.952, 8.573, 10.403], [4.098, 6.416, 5.216], [4.204, 3.242, 11.309], [0.769, 2.7, 5.786], [2.753, 7.342, 11.586], [2.774, 8.664, 6.186], [2.64, 6.227, 7.348], [7.788, 1.591, 9.542], [5.498, 5.743, 5.848], [0.066, 2.956, 10.479], [1.29, 6.825, 5.26], [4.812, 10.078, 5.78], [5.37, 9.179, 9.663], [4.27, 4.701, 10.517], [9.596, 6.568, 12.531], [3.738, 0.605, 10.638], [6.309, 0.128, 5.974], [5.06, 5.32, 7.354], [10.248, 9.068, 11.929], [3.74, 6.015, 11.263], [3.299, 4.503, 9.221], [6.863, 2.955, 7.417], [2.055, 2.389, 6.743], [5.203, 2.068, 9.171], [2.901, 7.802, 13.051], [10.346, 6.828, 7.601], [1.585, 2.335, 8.301], [8.13, 5.674, 8.695], [10.269, 0.209, 14.096], [7.602, 0.787, 10.978], [6.142, 1.327, 11.514], [6.619, 6.899, 5.792], [9.379, 10.067, 12.996], [8.816, 0.847, 12.01], [6.844, 7.194, 10.279], [3.594, 10.123, 8.215], [2.75, 7.057, 5.955], [7.937, 5.023, 11.359], [5.78, 4.841, 9.952], [7.633, 9.72, 10.526], [6.418, 1.572, 5.214], [9.166, 7.465, 5.36], [8.088, 9.214, 13.476], [3.431, 10.082, 6.608], [10.021, 4.987, 5.849], [7.791, 7.989, 6.074], [2.642, 0.963, 6.244], [6.151, 4.342, 5.24], [6.517, 0.387, 7.559], [6.432, 8.654, 10.756], [1.239, 6.912, 11.112], [3.881, 9.71, 9.769], [4.808, 1.839, 10.731], [9.66, 3.036, 7.77], [7.185, 5.632, 10.091], [9.029, 7.041, 8.521], [10.364, 6.546, 5.99], [6.956, 3.012, 5.784], [6.589, 1.735, 8.444], [8.534, 3.008, 5.387], [9.867, 3.431, 6.195], [8.466, 4.623, 14.011], [6.717, 8.301, 13.608], [7.341, 9.453, 5.521], [6.261, 7.394, 24.4], [8.653, 9.143, 22.393], [3.453, 0.393, 24.348], [3.572, 2.352, 16.902], [5.932, 2.144, 22.589], [10.07, 0.39, 22.878], [6.26, 0.394, 24.401], [3.404, 9.145, 22.391], [0.684, 0.307, 19.105], [7.231, 9.619, 18.595], [2.039, 7.378, 20.538], [3.152, 2.12, 20.317], [8.551, 5.821, 20.212], [7.404, 9.143, 23.978], [10.018, 1.964, 18.727], [8.687, 2.081, 20.25], [4.819, 7.394, 22.874], [5.305, 3.46, 16.84], [3.293, 9.093, 20.258], [2.048, 0.4, 20.549], [7.351, 7.468, 20.318], [5.932, 5.643, 22.588], [3.403, 2.145, 22.391], [1.011, 0.39, 24.404], [3.403, 5.647, 22.392], [9.494, 6.351, 18.485], [8.701, 3.895, 24.352], [5.615, 3.863, 18.791], [2.156, 5.641, 23.979], [6.26, 3.895, 24.402], [0.681, 9.142, 22.591], [2.202, 3.752, 16.586], [7.406, 5.643, 23.979], [2.156, 2.141, 23.978], [4.602, 3.787, 20.684], [7.405, 2.143, 23.979], [1.011, 3.892, 24.406], [3.451, 3.893, 24.347], [7.224, 4.998, 18.936], [4.516, 7.386, 20.638], [8.653, 2.145, 22.394], [0.947, 3.79, 18.119], [1.585, 5.741, 18.612], [3.453, 7.394, 24.35], [10.068, 7.391, 22.879], [4.82, 3.895, 22.874], [7.366, 0.393, 20.77], [9.434, 3.942, 20.657], [4.596, 9.457, 18.77], [3.1, 5.614, 20.187], [0.681, 5.642, 22.592], [7.054, 2.277, 19.072], [2.028, 3.76, 20.084], [9.884, 7.446, 20.761], [0.68, 2.142, 22.594], [5.958, 0.465, 19.353], [4.505, 1.951, 18.759], [9.889, 0.381, 20.728], [1.012, 7.391, 24.403], [2.157, 9.14, 23.978], [10.068, 3.891, 22.88], [4.34, 5.434, 18.647], [8.702, 7.394, 24.353], [8.702, 0.392, 24.351], [4.572, 0.4, 20.829], [8.434, 9.188, 20.222], [4.82, 0.395, 22.876], [0.625, 7.496, 19.126], [5.931, 9.144, 22.588], [9.894, 9.216, 18.745], [8.653, 5.646, 22.394], [3.619, 1.104, 15.531], [2.04, 1.766, 18.295], [4.719, 5.524, 14.88], [7.091, 6.756, 13.18], [2.515, 0.15, 13.27], [0.226, 10.131, 9.276], [1.891, 9.1, 18.651], [9.93, 3.942, 16.88], [8.364, 5.329, 16.685], [8.151, 0.922, 16.204], [5.884, 7.502, 18.596], [3.391, 8.779, 16.125], [5.854, 8.773, 12.236], [0.478, 3.301, 14.091]]}, "run_times": ["melt and quench of 2 cells with the learned potential PET-MAD, 64 runs (157 atoms): 2,016 to 4,639 s each on 4 vCPUs (AMD EPYC, Intel Xeon).", "r²SCAN relaxation, 127 runs (157 atoms): 111 to 1,214 s each on 16 vCPUs (AMD EPYC, Intel Xeon).", "HSE06 single point, 4 runs (157 atoms): 427 to 659 s each on 16 vCPUs (AMD EPYC)."]}